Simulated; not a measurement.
{"fragment": "AlCl3", "formula": "AlCl3", "face": "Ni₂Al₃(10-11)", "about": "Part of a network of reactions for the thermal atomic layer deposition of Ni2Al3 on itself. The slab was cut from the crystal at rev-vdW-DF2's lattice (a = 4.023, c = 4.895 Å), and is 8.5 Å thick, with its lowest 56% of atoms held and Al outermost. In rev-vdW-DF2 it had the lowest surface energy of 27 endings of 9 low-index faces that aren't polar, each in its smallest cell, at chemical potentials midway between those of the film's equilibria with its two neighbouring solids. In rev-vdW-DF2's tests of this slab with Cl, CO and an adatom, a finer k-mesh than the energies' moved an energy of adsorption by up to 0.01 eV (0.9%), a wider cell (where the site was the same) by 0.01 eV (0.9%), and more held layers by 0.04 eV (2.9%), where the percentages are of those energies' mean size.", "method": "Plane-wave PAW DFT. rev-vdW-DF2 made the structures and vibrations, from starts that learned potentials proposed, and r²SCAN+rVV10, optB88-vdW and RPBE are single points on those structures. optB88-vdW is close kin to rev-vdW-DF2, so their agreement shows little, and RPBE has no dispersion, so it binds large fragments too weakly. A star marks what is adsorbed. Each fragment is alone in its cell on a clean face, where a film that grows is crowded and rough. Energies are electronic, with no zero-point energy unless they say so. The slab is Al60Ni30, with its lowest 50 atoms held, in a cell of 1.21 nm² by 25 Å, with a dipole correction. Its k-mesh is 2×2 shifted for structures and 3×3 for energies, which are extrapolated from a Gaussian smearing of 0.2 eV. Each energy had a search for lower electronic states. rev-vdW-DF2's also tested for a magnet, and the other methods have spin only where it found one. Free molecules and solids were relaxed in rev-vdW-DF2 too, in cells and meshes of their own, and each method has one cutoff for them and the slab. Atoms count as bonded within 1.22 times the sum of their covalent radii plus 0.1 Å, and hollows of different stacking aren't told apart. Wavenumbers are with the slab held still, so by the reduced mass the stretch of a bond to one of its atoms is too low, by up to about half where that atom is much the lighter.", "search": "The learned potential PET-MAD relaxed 112 starts, which were made by bringing the free molecule down onto the face, and as that could put its centre on the slab, 48 more that were docked. It then tried 64 changes to the lowest. Another learned potential relaxed 144 more starts. DFT relaxed 5 of the proposed structures.", "known_errors": ["Against 9 binding energies of H, O and small molecules on Ru, Rh and Ir, derived from measurements, the mean absolute error was 0.33 eV (29% of the mean size) in rev-vdW-DF2, 0.49 (43%) in r²SCAN+rVV10, 0.33 (29%) in optB88-vdW and 0.29 (25%) in RPBE. In rev-vdW-DF2, all of them were too strong. RPBE's error is mostly that of NH₃ and two alkanes, which it binds too weakly or not at all. In rev-vdW-DF2, 7 differences between them of over 0.2 eV (0.61 on average) were 25% off, and 100% had the right sign. So rev-vdW-DF2 missed our pass mark (0.2 eV and 25%, with differences under 50% off and 85% right in sign). Trends between faces are barely tested. No measured case had a halogen, a precursor or a large ligand, or was on Mo or a compound.", "In all 26 whole reactions that were checked against tabulated enthalpies (of metal halides, carbonyls and RuO₄), all four methods put the way from the gaseous precursor to the film too far uphill, by a mean 1.6 to 1.9 eV a molecule (47% to 57% of the mean size). Their spread doesn't show this error, and how it's shared among the steps is unknown.", "A random 75 early fragments were searched again, about three times as hard and from another seed. In rev-vdW-DF2 that found a state over 0.1 eV lower (3% of a mean formation energy) in 6 of them, by at most 0.8 eV. The larger ones among them had had about 50 to 65 starts on PET-MAD, where later ones have 112."], "first_starts_that_became_something_else_on_PET-MAD": {"AlCl2* + Cl*": 4}, "adsorption_energy_eV": {"reaction": "AlCl3(g) → AlCl3*", "rev-vdW-DF2": -2.56, "r²SCAN+rVV10": -2.66, "optB88-vdW": -2.65, "RPBE": -1.81, "range": "0.85 eV, 35% of their mean size (0.10 eV without RPBE)", "signs": "agree"}, "formation_energy_eV": {"reaction": "Al(solid) + 3 HCl(g) → AlCl3* + 1.5 H2(g)", "rev-vdW-DF2": -5.56, "r²SCAN+rVV10": -5.78, "optB88-vdW": -5.93, "RPBE": -4.7, "range": "1.23 eV, 22% of their mean size (0.37 eV without RPBE)", "signs": "agree"}, "desorption": {"about": "Whole, by detailed balance with an ideal gas, assuming that every collision sticks with no barrier, on 15 sites a nm². It may react sooner. The adsorbate's atoms vibrate harmonically on a rigid slab, with imaginary modes and those under 50 cm⁻¹ raised to that, which understates the entropy of what is loosely bound.", "°C": [200, 300, 400], "rev-vdW-DF2_zero_point_change_on_adsorbing_eV": 0.01, "free_energy_of_adsorption_at_10_Pa_eV": {"rev-vdW-DF2": [-1.31, -1.06, -0.82], "r²SCAN+rVV10": [-1.41, -1.16, -0.92], "optB88-vdW": [-1.4, -1.15, -0.91], "RPBE": [-0.56, -0.31, -0.07]}, "log10_rate_constant_per_s": {"rev-vdW-DF2": [-10.1, -5.5, -2.4], "r²SCAN+rVV10": [-11.2, -6.4, -3.1], "optB88-vdW": [-11.0, -6.3, -3.0], "RPBE": [-2.1, 1.0, 3.2], "range": [9.1, 7.4, 6.3], "range_without_RPBE": [1.1, 0.9, 0.7]}}, "in_rev-vdW-DF2": {"bonded": "Al to 1 Al; Cl to 1 Al (×2)", "bonds_to_the_slab_Å": {"Al1–Al(s)": [2.52], "Cl2–Al(s)": [2.38], "Cl4–Al(s)": [2.38]}, "own_bonds_Å": {"Al1–Cl2": 2.35, "Al1–Cl3": 2.12, "Al1–Cl4": 2.35}, "bader_charge_e": -1.36, "bader_charges_e": {"Al1": 1.2, "Cl2": -0.88, "Cl3": -0.81, "Cl4": -0.88}, "work_function_eV": {"clean": 3.87, "with_it": 4.7}, "largest_move_of_a_slab_atom_Å": 0.28, "wavenumbers_cm-1": "49 50 63 80 120 122 181 181 204 306 306 516", "poses_and_their_eV_above_it_on_the_structures_mesh": [["Al to 1 Al; Cl to 1 Al (×2)", 0.0], ["Al to 1 Al; Cl to 1 Al (×2)", 0.2], ["Al to 2 Al; Cl to 1 Al (×2)", 0.38], ["Al to 3 Al; Cl to 1 Al (×2)", 0.54]], "structure_Å": "Al1 0.00 0.00 2.51; Cl2 0.85 -2.19 2.53; Cl3 0.48 0.81 4.41; Cl4 -2.33 -0.29 2.53; Al(s) 0.35 0.58 0.08; Al(s) 0.85 -2.42 0.16; Al(s) -2.53 -0.40 0.16"}, "run_times": ["a search for a fragment's poses with the learned potential PET-MAD (94 atoms): 476 s on 16 vCPUs (Intel Xeon).", "relaxations with a learned potential, and not DFT (94 atoms): 13 s on one shared H100.", "rev-vdW-DF2 relaxation of a slab, 6 runs (90 to 94 atoms): 31 to 149 s each on 16 vCPUs (AMD EPYC, Intel Xeon).", "rev-vdW-DF2 single point on a slab, with a search for lower electronic states, 3 runs (90 to 94 atoms): 43 to 650 s each on 16 vCPUs (Intel Xeon).", "r²SCAN+rVV10 single point on a slab, with a search for lower electronic states, 2 runs (90 to 94 atoms): 135 to 220 s each on 16 vCPUs (AMD EPYC, Intel Xeon).", "optB88-vdW single point on a slab, with a search for lower electronic states, 2 runs (90 to 94 atoms): 32 to 40 s each on 16 vCPUs (AMD EPYC).", "RPBE single point on a slab, with a search for lower electronic states, 2 runs (90 to 94 atoms): 42 to 175 s each on 16 vCPUs (AMD EPYC, Intel Xeon).", "rev-vdW-DF2 force constants of an adsorbate by finite differences in the DFT code (94 atoms): 307 s on 16 vCPUs (AMD EPYC)."]}